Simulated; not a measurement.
{"material": "amorphous SiO₂/largely crystalline HfO₂ with an oxide layer of 75% Sr and 25% Nd", "family": "dipole layers between amorphous silica and largely crystalline hafnia", "design": {"dopant": "Nd", "codopant": "Sr", "share": 75}, "added_cations_1e14_per_cm2": {"Nd": 1.81, "Sr": 5.44}, "method": "Learned potentials made this structure. NEP89 quenched the two films, and PET-MAD relaxed them, and then, with every mass set to 25 u, melted the middle of the stack at 5000 K, held it at 3200 K for 4.5 ps, cooled it to 1400 K in 9 ps and then to 100 K, and relaxed it. r²SCAN in our DFT code at 500 eV (PAW, Γ point, dipole correction) then relaxed it for up to 12 steps, towards 0.12 eV/Å. Atoms tagged 0 stayed where the potentials put them, and those tagged 2 moved as one body. The undoped stacks' and crystalline oxides' values were calculated beforehand in our DFT code, with the same PAW files. A threshold shift is the vacuum step of a blank, which is the same stack with a layer of HfO₂, less this stack's. The learned potential is poor for open 4f shells, so it melted La in place of Nd, and only the DFT relaxation tells the two apart. There Nd is trivalent, with its 4f electrons held in the core, so their levels are left out of the gap.", "check_against_measurements": "This method missed its check: for six elements, differences between mean shifts were 0.32 V off, where 0.25 was allowed and predicting no change gives 0.44. That supports a large change's direction, and not its size. The other quantities are unchecked. No measured shift was compared for Nd. Measured with Sr alone, in other stacks: the most negative of five caps of unknown dose (Kirsch et al., Applied Physics Letters, 2008), whose shifts were 0.25 to 0.6 V in size (Sivasubramani et al., VLSI Symposium 2007).", "limits": "There is no silicon channel, gate metal or fixed charge, and the layer was put at the interface by hand. The potentials have no explicit long-range electrostatics. PET-MAD's energies favour large dipoles more than r²SCAN's do, so it probably exaggerates differences between layers. The slab's free faces can set its gap. The melt's height is fixed by an assumed volume for each oxide, which the added thickness mostly repeats.", "note": "This is one small glass. Its step scatters from glass to glass by 0.6 to 1.2 V, depending on the layer, so only the mean of many is a prediction. A state's shares are as our DFT code divides it among the atoms, and another division would give other shares.", "caution": "Some of these results are doubtful; see the notes after them.", "zero_of_the_shifts": "The blank only adds HfO₂ to HfO₂, which should shift nothing, yet its vacuum step lies 0.26 ± 0.05 V from that of the stack with no layer, for an unknown cause. So the zero of these shifts is unsure by about that much, and those from the blank were mostly more negative than the measured ones.", "threshold_shift_of_all_cells_V": {"mean": -0.955, "standard_error": 0.083, "cells": 128, "mean_from_the_stack_with_no_layer": -0.69}, "r2SCAN": {"vacuum_step_hafnia_less_silica_eV": -2.064, "slab_gap_eV": 3.429, "highest_filled_state_shares": {"Si": 0.02, "O": 0.94, "Hf": 0.0, "Sr": 0.01, "Nd": 0.02}, "lowest_empty_state_shares": {"Si": 0.0, "O": 0.39, "Hf": 0.61, "Sr": 0.0, "Nd": 0.0}, "threshold_shift_V": 0.646, "largest_force_left_eV_per_angstrom": 0.503, "dopants": {"Nd": {"effective_coordination_number": 5.99, "oxygen_bond_angstrom": 2.396, "share_of_its_oxygens_on_Si": 0.5, "share_of_its_oxygens_on_Hf": 0.42}, "Sr": {"effective_coordination_number": 5.42, "oxygen_bond_angstrom": 2.535, "share_of_its_oxygens_on_Si": 0.63, "share_of_its_oxygens_on_Hf": 0.57}}, "Si_O_Si_bridges": 39, "oxygens_on_one_Si": 18, "O_O_bonds": 0}, "structure_from_the_learned_potentials": {"cell_angstrom": [10.5, 10.5, 29.0], "elements": "Si O O Si Si Si Si O O Si Si O Si O O O O O O Si O O Si O O O O Si O Si O Si O O O O O O Si O O O Si O Si O Si Si O Si O Si Si O O Si O O O O O O O Si O Si O O O O O O O O O Hf Hf Hf O O O Hf O Hf O Hf O Hf Hf Hf O O O Hf O O Hf Hf O O Hf Hf O O O Hf O O Hf O O Hf O O O O O Hf Hf O O Hf O O Hf O O Hf Hf O O O O O O O O O O O Hf O O O O Sr Sr Sr O O O O Nd Sr Nd Sr O O O O Sr", "tags": "00011000001101010111011001100101111101110100111110001101111001001010101012121222221222212211211211212121112211121121212211221222211121121121112211111111111111111", "positions_angstrom": [[0.76, 0.581, 5.804], [4.452, 4.374, 7.969], [8.65, 3.185, 6.693], [5.442, 5.137, 14.852], [9.659, 4.579, 10.487], [4.683, 7.5, 6.503], [5.706, 1.906, 5.896], [0.191, 9.733, 6.51], [2.17, 0.05, 5.151], [8.631, 1.666, 6.104], [7.074, 6.136, 10.524], [8.518, 5.6, 10.927], [9.533, 9.768, 7.653], [6.53, 6.991, 11.724], [4.379, 6.017, 5.89], [1.771, 2.644, 10.998], [1.183, 1.844, 6.729], [1.068, 9.852, 11.656], [9.492, 3.314, 11.487], [8.285, 0.336, 12.573], [5.341, 3.475, 5.631], [5.347, 10.299, 9.69], [9.158, 9.099, 14.731], [3.704, 10.429, 7.406], [3.813, 7.754, 7.859], [4.632, 8.792, 12.185], [0.561, 5.256, 10.881], [9.352, 4.511, 7.296], [2.787, 3.875, 5.993], [3.243, 6.327, 16.552], [4.206, 8.718, 5.512], [8.995, 3.2, 13.049], [10.286, 9.832, 9.106], [10.206, 2.552, 13.933], [5.442, 9.331, 14.936], [3.769, 0.614, 11.829], [7.197, 1.58, 5.353], [5.27, 4.045, 13.72], [4.719, 4.888, 9.49], [0.106, 8.606, 15.165], [8.646, 0.603, 7.346], [3.842, 3.882, 10.408], [1.56, 3.396, 6.94], [2.054, 3.38, 8.485], [3.256, 7.56, 9.34], [6.283, 4.793, 16.211], [1.004, 6.821, 10.922], [2.771, 2.778, 9.78], [1.739, 7.039, 9.467], [7.62, 7.162, 7.652], [9.89, 1.242, 5.11], [4.726, 0.668, 8.436], [4.292, 9.855, 10.982], [5.986, 6.599, 14.451], [8.622, 8.436, 7.649], [10.332, 9.475, 10.707], [7.144, 7.004, 9.16], [3.673, 1.579, 9.269], [6.224, 4.806, 10.046], [9.582, 4.357, 8.892], [0.354, 4.46, 6.661], [10.222, 7.844, 10.895], [4.675, 0.869, 5.176], [4.265, 4.461, 6.345], [9.054, 10.383, 11.246], [3.661, 10.243, 5.781], [4.21, 6.367, 9.911], [8.454, 5.859, 7.067], [1.974, 6.833, 12.207], [5.608, 1.663, 7.513], [7.91, 1.916, 12.87], [6.298, 7.531, 6.765], [2.4, 5.303, 19.857], [6.52, 1.587, 23.887], [7.04, 10.144, 18.614], [5.082, 1.586, 22.362], [6.089, 1.653, 18.513], [10.337, 5.081, 22.357], [6.194, 10.335, 22.075], [8.964, 5.08, 23.826], [3.668, 6.841, 21.882], [10.332, 1.585, 22.359], [2.001, 5.351, 16.999], [5.079, 8.587, 22.367], [3.666, 10.339, 21.879], [7.667, 10.334, 23.46], [8.926, 3.326, 21.874], [3.747, 6.885, 19.763], [7.67, 6.834, 23.46], [7.67, 3.331, 23.458], [2.599, 8.322, 19.177], [10.184, 6.527, 18.107], [3.708, 8.591, 23.839], [0.846, 4.931, 18.592], [7.561, 5.054, 19.934], [8.92, 6.836, 21.875], [3.714, 10.081, 19.607], [8.654, 10.45, 19.722], [1.268, 8.586, 23.887], [10.084, 5.064, 20.248], [2.417, 6.836, 23.464], [8.638, 3.35, 19.772], [6.203, 3.334, 22.066], [10.046, 1.632, 20.235], [2.999, 2.385, 13.988], [3.633, 3.517, 19.796], [0.953, 3.333, 22.067], [6.525, 5.082, 23.887], [0.686, 1.588, 18.457], [4.658, 0.058, 17.9], [3.842, 5.381, 15.332], [2.419, 3.333, 23.461], [7.34, 3.291, 18.138], [6.879, 10.132, 12.716], [0.946, 6.835, 22.074], [0.842, 1.632, 16.46], [0.944, 10.337, 22.073], [8.796, 6.698, 19.568], [2.415, 10.337, 23.463], [8.96, 8.586, 23.83], [7.405, 6.715, 18.062], [6.283, 9.858, 16.602], [3.71, 1.586, 23.836], [3.675, 3.332, 21.878], [6.229, 5.052, 18.258], [6.195, 6.836, 22.076], [1.273, 5.083, 23.887], [10.331, 8.586, 22.359], [5.086, 5.083, 22.363], [9.483, 8.588, 20.013], [7.458, 1.68, 20.053], [4.363, 6.317, 17.813], [8.916, 10.336, 21.873], [4.965, 5.087, 20.137], [4.925, 8.505, 20.265], [6.52, 8.585, 23.89], [1.967, 0.286, 19.08], [6.522, 1.29, 16.436], [1.267, 1.589, 23.888], [4.619, 1.587, 20.136], [6.247, 8.227, 13.256], [2.054, 3.101, 18.668], [3.714, 5.084, 23.832], [8.96, 1.58, 23.832], [9.99, 3.414, 18.179], [8.326, 6.108, 15.501], [0.845, 8.7, 17.519], [2.969, 2.988, 16.226], [3.253, 8.97, 10.09], [9.67, 0.284, 18.028], [8.257, 8.023, 13.959], [4.77, 3.308, 18.155], [9.134, 1.682, 15.882], [2.398, 8.507, 13.725], [1.463, 1.346, 12.748], [5.294, 1.588, 13.46], [8.245, 9.661, 15.988], [9.324, 10.497, 13.839], [2.757, 7.751, 16.081], [8.4, 4.36, 13.939], [3.043, 4.549, 12.635]]}, "structure_after_r2SCAN": {"cell_angstrom": [10.5, 10.5, 29.0], "elements": "Si O O Si Si Si Si O O Si Si O Si O O O O O O Si O O Si O O O O Si O Si O Si O O O O O O Si O O O Si O Si O Si Si O Si O Si Si O O Si O O O O O O O Si O Si O O O O O O O O O Hf Hf Hf O O O Hf O Hf O Hf O Hf Hf Hf O O O Hf O O Hf Hf O O Hf Hf O O O Hf O O Hf O O Hf O O O O O Hf Hf O O Hf O O Hf O O Hf Hf O O O O O O O O O O O Hf O O O O Sr Sr Sr O O O O Nd Sr Nd Sr O O O O Sr", "tags": "00011000001101010111011001100101111101110100111110001101111001001010101012121222221222212211211211212121112211121121212211221222211121121121112211111111111111111", "positions_angstrom": [[0.76, 0.581, 5.804], [4.452, 4.374, 7.969], [8.65, 3.185, 6.693], [5.421, 5.063, 14.556], [9.636, 4.568, 10.479], [4.683, 7.5, 6.503], [5.706, 1.906, 5.896], [0.191, 9.733, 6.51], [2.17, 0.05, 5.151], [8.631, 1.666, 6.104], [7.055, 6.05, 10.478], [8.497, 5.572, 10.956], [9.533, 9.768, 7.653], [6.377, 6.777, 11.683], [4.379, 6.017, 5.89], [1.727, 2.647, 10.941], [1.183, 1.844, 6.729], [0.998, 9.759, 11.666], [9.426, 3.29, 11.435], [8.16, 0.207, 12.628], [5.341, 3.475, 5.631], [5.315, 10.242, 9.663], [9.06, 8.827, 14.58], [3.704, 10.429, 7.406], [3.813, 7.754, 7.859], [4.607, 8.633, 12.017], [0.534, 5.227, 10.911], [9.352, 4.511, 7.296], [2.787, 3.875, 5.993], [3.132, 6.064, 16.256], [4.206, 8.718, 5.512], [9.041, 3.017, 12.981], [10.234, 9.872, 9.131], [10.286, 2.255, 13.694], [5.222, 9.011, 14.78], [3.678, 0.458, 11.763], [7.197, 1.58, 5.353], [5.309, 4.184, 13.246], [4.72, 4.855, 9.483], [0.046, 8.396, 14.919], [8.646, 0.603, 7.346], [3.859, 3.837, 10.409], [1.56, 3.396, 6.94], [2.054, 3.38, 8.485], [3.215, 7.488, 9.303], [6.142, 4.492, 15.905], [0.972, 6.799, 10.85], [2.771, 2.77, 9.759], [1.71, 6.923, 9.384], [7.62, 7.162, 7.652], [9.89, 1.242, 5.11], [4.726, 0.668, 8.436], [4.232, 9.734, 10.889], [6.083, 6.519, 14.417], [8.622, 8.436, 7.649], [10.266, 9.414, 10.708], [7.159, 6.986, 9.166], [3.685, 1.569, 9.283], [6.252, 4.722, 9.937], [9.582, 4.357, 8.892], [0.354, 4.46, 6.661], [10.174, 7.781, 10.769], [4.675, 0.869, 5.176], [4.265, 4.461, 6.345], [8.984, 10.239, 11.343], [3.661, 10.243, 5.781], [4.189, 6.322, 9.902], [8.454, 5.859, 7.067], [1.954, 6.871, 12.111], [5.608, 1.663, 7.513], [7.887, 1.821, 12.788], [6.298, 7.531, 6.765], [2.271, 5.002, 19.508], [6.354, 1.27, 23.543], [6.852, 9.751, 18.428], [4.916, 1.269, 22.017], [5.997, 1.31, 18.166], [10.171, 4.764, 22.013], [6.028, 10.018, 21.73], [8.799, 4.763, 23.481], [3.502, 6.524, 21.537], [10.166, 1.268, 22.014], [1.928, 5.011, 16.653], [4.913, 8.27, 22.022], [3.5, 10.022, 21.534], [7.501, 10.017, 23.115], [8.76, 3.009, 21.529], [3.611, 6.583, 19.428], [7.504, 6.517, 23.115], [7.504, 3.014, 23.113], [2.447, 8.004, 18.881], [10.024, 6.182, 17.734], [3.543, 8.274, 23.495], [0.738, 4.625, 18.245], [7.439, 4.707, 19.596], [8.754, 6.519, 21.53], [3.582, 9.776, 19.261], [8.516, 10.135, 19.377], [1.102, 8.269, 23.542], [9.96, 4.738, 19.893], [2.251, 6.519, 23.119], [8.529, 3.024, 19.413], [6.037, 3.017, 21.722], [9.927, 1.337, 19.898], [3.092, 2.383, 13.759], [3.518, 3.201, 19.469], [0.788, 3.016, 21.722], [6.36, 4.765, 23.542], [0.568, 1.26, 18.094], [4.545, -0.218, 17.57], [3.794, 5.287, 14.97], [2.253, 3.016, 23.116], [7.255, 2.966, 17.761], [6.696, 10.108, 12.67], [0.78, 6.518, 21.729], [0.782, 1.364, 16.151], [0.778, 10.02, 21.728], [8.655, 6.381, 19.232], [2.249, 10.02, 23.119], [8.795, 8.269, 23.485], [7.233, 6.42, 17.794], [6.208, 9.422, 16.385], [3.544, 1.269, 23.491], [3.509, 3.015, 21.533], [6.1, 4.724, 17.931], [6.029, 6.52, 21.731], [1.107, 4.766, 23.542], [10.165, 8.269, 22.015], [4.92, 4.766, 22.018], [9.38, 8.274, 19.654], [7.332, 1.377, 19.713], [4.25, 5.994, 17.507], [8.75, 10.019, 21.528], [4.832, 4.77, 19.813], [4.782, 8.2, 19.929], [6.355, 8.268, 23.545], [1.824, -0.065, 18.702], [6.674, 0.834, 16.209], [1.102, 1.272, 23.543], [4.482, 1.267, 19.816], [6.212, 8.118, 13.115], [1.904, 2.784, 18.411], [3.548, 4.768, 23.487], [8.794, 1.264, 23.488], [9.87, 3.118, 17.777], [8.302, 6.043, 15.398], [0.672, 8.42, 17.247], [2.904, 2.679, 15.979], [3.138, 8.921, 10.011], [9.422, 0.115, 17.653], [8.283, 7.926, 13.502], [4.668, 2.973, 17.84], [9.002, 1.785, 15.679], [2.507, 8.494, 13.658], [1.562, 1.248, 12.582], [5.298, 1.806, 12.909], [8.068, 8.714, 15.908], [8.982, 10.399, 14.05], [2.6, 7.503, 15.922], [8.53, 3.967, 14.182], [2.886, 4.603, 12.527]]}, "notes_on_the_results": {"known_limit": "Where our DFT code holds a lanthanide's 4f shell in the core, it uses pslibrary's PAW files with an added f projector. That projector was set by agreement with VASP, so a repeat in VASP isn't wholly independent. "}, "run_times": ["melt and quench of 2 cells with the learned potential PET-MAD, 64 runs (161 atoms): 1,930 to 5,712 s each on 4 vCPUs (AMD EPYC, Intel Xeon).", "r²SCAN relaxation in our DFT code, 128 runs (161 atoms): 146 to 1,354 s each on 16 vCPUs (AMD EPYC, Intel Xeon).", "HSE06 single point in our DFT code, 4 runs (161 atoms): 535 to 1,103 s each on 16 vCPUs (AMD EPYC, Intel Xeon)."]}